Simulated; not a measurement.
{"formula": "Sr2SbO2Te2", "space_group": "C2/m", "property": "orbital make-up of the electronic states", "method": {"name": "r²SCAN+rVV10, with Löwdin's projections of the states", "program": "our DFT code", "known_error": "In our tests on 61 crystals, our DFT code and VASP agreed within 0.05 eV on a centre and 1 point on a share nine times in ten, but another choice of orbitals often changes a share by 10 to 60% of itself, and typically moves a centre by 0.1 eV, or by 0.3 for an early metal's d and 0.7 for a metal's p."}, "notes": ["Our DFT code projects the states on free atoms' orbitals, made orthogonal by Löwdin's method, and our own script averages over energy, so counts and shares are approximate.", "A shell's centre is the mean energy of the middle 80% of its filled states, over all its element's atoms, and its marks are the means around their 10% and 90% points. Its count includes its share of the bonds, so a formally empty shell has one too.", "What a shell has below the lowest energy that is counted, as in the 2s bands of N, O and F, is left out, so its count can be short.", "Energies are from the Fermi level, and states are counted down to −12 eV, or −17 for Sb 5s and Te 5s. A shell may have gaps between its marks, so its centre is a mean and needn't be a level. Weight in a distant band can pull a mark far out, and the centre too.", "Densities of states are of both spins, and are converged to about 5%, except beside narrow peaks and in dips. Those at the Fermi level are averaged over about 0.1 eV, so beside a steep edge they take in its tail.", "The rest of the states lies in shells that aren't named, such as most elements' outer s, or in no orbital, as between the atoms. Most metals' empty p shells aren't projected on, so their neighbours' counts and shares take in part of that weight.", "The empty d shell of Sr is projected on for the shares, and not for the counts.", "The d shell of Sr is wide enough to take in part of the neighbours' states, so its weight at the Fermi level can be too high.", "These states are calculated without spin–orbit coupling, which would split Sb 5p and Te 5p."], "values": {"filled_shells": {"Sb 5s": {"electrons_per_atom": 1.6, "centre_eV": -8.54, "lower_mark_eV": -12.2, "upper_mark_eV": -0.7}, "Sb 5p": {"electrons_per_atom": 2.1, "centre_eV": -4.89, "lower_mark_eV": -9.6, "upper_mark_eV": -2.6}, "O 2p": {"electrons_per_atom": 5.2, "centre_eV": -3.15, "lower_mark_eV": -5.1, "upper_mark_eV": -1.7}, "Te 5s": {"electrons_per_atom": 1.9, "centre_eV": -11.08, "lower_mark_eV": -12.1, "upper_mark_eV": -7.8}, "Te 5p": {"electrons_per_atom": 4.7, "centre_eV": -2.42, "lower_mark_eV": -4.8, "upper_mark_eV": -1.2}}, "states_at_the_fermi_level_per_eV_per_atom": 0.19, "mean_states_per_eV_per_atom_in_ranges_from_the_fermi_level": {"−1.5 to 0 eV": 0.32, "−0.3 to 0 eV": 0.16, "0 to 0.3 eV": 0.23, "0 to 1.5 eV": 0.1}, "shares_at_the_fermi_level_percent": {"Te 5p": 35, "Sb 5s": 24, "O 2p": 21, "Sr 4d": 10, "Sb 5p": 3, "Te 5s": 1, "the rest": 5}, "states_at_the_fermi_level_per_eV_per_atom_of_its_element": {"Sr 4d": 0.068, "Sb 5s": 0.32, "Sb 5p": 0.037, "O 2p": 0.14, "Te 5s": 0.009, "Te 5p": 0.23}}, "structure": {"cell": {"a": 12.624, "b": 4.068, "c": 7.818, "beta": 120.91}, "sites": [["Sr", "4i", 0.2021, 0, 0.7707], ["Sb", "2a", 0, 0, 0], ["O", "4i", 0.1842, 0, 0.0713], ["Te", "4i", 0.4459, 0, 0.6836]], "relaxed_in": "r²SCAN+rVV10", "starting_structure": "a calculated one from the Alexandria database"}, "ground_state": {"method": "r²SCAN+rVV10", "program": "our DFT code", "energy_above_hull_meV_per_atom": 106, "magnetic_order": "none"}, "notes_on_the_results": {"notes": ["Within 1.5 eV of the Fermi level the density of states, per eV and atom and averaged over about 0.1 eV, is highest (0.98) at −1.40 eV. Unaveraged, it is under 0.002, as in a gap or a very light band, from about +0.82 to +1.32 eV."]}, "run_times": {"this_property": ["Our DFT code, r²SCAN+rVV10 single point with density of states, 2 runs (7 atoms, 10×10×10 k-mesh, 18×18×18 k-mesh for the density of states): 78 s each on 16 vCPUs (AMD EPYC).", "Of these, the runs added for the analysis of the shells (methods run: r²SCAN+rVV10) used 21 vCPU-minutes.", "Of these, the runs added for the analysis of the Fermi level (methods run: r²SCAN+rVV10) used 21 vCPU-minutes.", "A calculation may also rest on runs that weren't added for it."]}}